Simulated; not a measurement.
{"formula": "CrCu7", "space_group": "Fm-3m", "property": "Bader charges", "method": {"name": "r²SCAN, with Bader's analysis of the density", "program": "our DFT code", "known_error": "In our tests on over 100 crystals, our DFT code's and VASP's mean charges of an element differed by 0.01 e in the median, and by about 0.3 e at most, in perchlorates, where our DFT code's match a calculation with all the electrons."}, "notes": ["Sites are numbered by element in the order of the structure's list, and are given only where an element's atoms differ by 0.05 e or more.", "A Bader charge is not an oxidation state: in a salt it's usually smaller, and in an alloy it also counts how the atoms share the space.", "Our own script averages the atoms' charges, and gives any maximum of the density on a bond between two like atoms of a non-metal or metalloid to those atoms.", "Electrons between the atoms, as in an electride, count as an atom's unless the density has a maximum there.", "The remaining notes are on the crystal's structure and ground state.", "r²SCAN puts the magnetic metals Cr, Fe and Co too low in energy beside many of their compounds, so one that has been made can seem unstable, most of all where that element is among its competing phases.", "r²SCAN can give a metal moments that are too large, or that the real one lacks, and can choose the wrong order."], "structure": {"cell": {"a": 7.26}, "sites": [["Cr", "4a", 0, 0, 0], ["Cu", "4b", 0.5, 0.5, 0.5], ["Cu", "24d", 0, 0.25, 0.25]], "relaxed_in": "r²SCAN", "starting_structure": "a calculated one from the Alexandria database"}, "values": {"mean_charges_e": {"Cr": 0.72, "Cu": -0.1}, "charges_of_unlike_sites_e": {"Cu1": 0.04, "Cu2": -0.13}, "mean_basin_volumes_Å3": {"Cr": 10.9, "Cu": 12.1}}, "ground_state": {"method": "r²SCAN", "program": "our DFT code", "energy_above_hull_meV_per_atom": 88, "magnetic_order": "ferromagnetic"}, "run_times": {"this_property": ["Our DFT code, r²SCAN single point with Bader charges (8 atoms, 1,024 k-points, spin-polarised): 68 s on 4 vCPUs (Intel Xeon)."]}}